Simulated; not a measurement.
{"formula": "Ba3O2S", "space_group": "P-3m1", "property": "effective masses", "method": {"name": "r²SCAN without spin–orbit coupling or phonons, as the bare bands' conductivity masses, averaged over each edge's carriers at 300 K", "program": "The DFT code and BoltzTraP2 26.3.1", "known_error": "In our tests against HSE06 with spin–orbit coupling, r²SCAN's mean masses were 8% off for the electrons of 12 semiconductors and 13% off for the holes of nine, which were mostly too light."}, "notes": ["A carrier's mass is the harmonic mean over directions.", "The distance to the next band is the least at one k-point, among the states within 0.1 eV of the edge.", "The remaining notes are on the crystal's structure and ground state.", "The gap in r²SCAN is typically 20 to 30% too narrow, by our tests."], "structure": {"cell": {"a": 4.107, "c": 10.147}, "sites": [["Ba", "1a", 0, 0, 0], ["Ba", "2d", "1/3", "2/3", 0.3024], ["O", "2d", "1/3", "2/3", 0.8487], ["S", "1b", 0, 0, 0.5]], "relaxed_in": "r²SCAN", "starting_structure": "a calculated one from the Open Quantum Materials Database"}, "values": {"electron_mass_mₑ": 0.5, "electron_masses_by_direction_mₑ": {"in the ab plane": 0.49, "along c": 0.53}, "electron_density_of_states_mass_mₑ": 1.2, "effective_density_of_conduction_states_at_300_K_per_cm3": 3.2e+19, "conduction_bottom_at": "M", "distance_to_the_next_conduction_band_eV": 1.58, "hole_mass_mₑ": 2.0, "hole_masses_by_direction_mₑ": {"in the ab plane": 1.5, "along c": 4.8}, "hole_density_of_states_mass_mₑ": 3.6, "effective_density_of_valence_states_at_300_K_per_cm3": 1.7e+20, "valence_top_at": "Γ", "distance_to_the_next_valence_band_eV": 0.0}, "ground_state": {"method": "r²SCAN", "program": "dft", "energy_above_hull_meV_per_atom": 76, "magnetic_order": "none"}, "notes_on_the_results": {"notes": ["Two bands meet at the valence top, to within 5 meV."]}, "run_times": {"this_property": ["r²SCAN single point with band energies, 4 runs (6 atoms, 72 k-points): from 4 s (bands at 14 k-points) to 10 s (bands at 257 k-points) on 4 vCPUs (AMD EPYC), summing to 32 s.", "r²SCAN single point with band energies, 2 runs (6 atoms, 72 k-points, bands at 320 k-points): 5 to 6 s each on 16 vCPUs (AMD EPYC).", "BoltzTraP2, band interpolation and Boltzmann transport (6 atoms, 4 bands, 513 irreducible k-points): 38 s on 4 vCPUs (AMD EPYC).", "Together these used 7.6 vCPU-minutes."]}}